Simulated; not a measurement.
{"formula": "V5O12", "space_group": "C2", "property": "lattice thermal conductivity", "of": {"temperature_K": 300}, "method": {"name": "the phonons' Boltzmann equation with three-phonon, four-phonon and isotope scattering but none by spins, and wave-like tunnelling between branches, on forces from r²SCAN+U", "program": "The DFT code, phono3py 4.13 and FourPhonon 1.3, with our own scripts for the force constants", "known_error": "In our test of r²SCAN near 300 K on 7 crystals with such strongly damped phonons, it was typically a factor of 1.4 from the measured value, and mostly too low. None of those was a metal or a magnet, or held hydrogen."}, "notes": ["The conductivity is a mean over directions, for the perfect lattice as it is at 0 K, whether or not that survives to this temperature.", "The force constants were fitted to the forces in 70 randomly displaced supercells, with Born charges found by perturbation theory with PBEsol+U, on the crystal as relaxed in that, with a U of 2.4 eV on V.", "The forces are those of the antiferromagnetic state that was calculated, at 0 K. Heat that the spins carry is left out, and so is their scattering of phonons. That scattering would lower the lattice's part, above all where the spins are disordered. In our test at 300 K, MnF₂, MnO and MnTe, and NiO and Fe₂O₃ with a U, came out at 0.7 to 1.4 times their measured conductivities, but Cr₂O₃ at 3.4 times.", "The strongest bonds set the cubic forces' share, which says little of a loosely held atom.", "The carriers' medians are weighted by the heat that each mode carries, and that of the free path needn't be the product of the other two. These medians follow whichever modes still carry the heat, so more scattering can raise them.", "Branches are counted from the lowest at each wavevector.", "The phonons' mesh has 450 wavevectors, and a listed mode's share of the heat is that of all its equivalent wavevectors together. The modes nearest Γ also stand for the longer waves that the mesh misses, so their shares, and those of the lowest frequencies, depend on the mesh. The four-phonon rates are sampled at random, so the lifetime and share of a mode that is scattered mostly that way can be far off.", "Tunnelling between branches is in the conductivity, and is left out of the shares of the heat and of the medians.", "An element's sites are numbered in the order in which the structure lists them.", "The heat capacity and the diffusivity too are the vibrations' alone.", "Wavevectors q are in the reciprocal axes of the conventional cell.", "The remaining notes are on the crystal's structure and ground state.", "r²SCAN+U can choose the wrong magnetic order, or give one to a crystal that really has none.", "A U can give moments to a compound with one d electron that really has none, as it does the metal SrVO₃, and VO₂, whose ions really pair."], "caution": "Some of these results are doubtful; see the notes after them.", "structure": {"cell": {"a": 10.032, "b": 8.586, "c": 5.86, "beta": 110.25}, "sites": [["V", "2a", 0, 0, 0], ["V", "4c", 0.2001, 0.6615, 0.9807], ["V", "4c", 0.2191, 0.4819, 0.5066], ["O", "4c", 0.0999, 0.9939, 0.3267], ["O", "4c", 0.1244, 0.1659, 0.9512], ["O", "4c", 0.1329, 0.567, 0.6968], ["O", "4c", 0.1332, 0.8423, 0.9565], ["O", "4c", 0.1575, 0.5576, 0.2036], ["O", "4c", 0.1818, 0.302, 0.4836]], "relaxed_in": "r²SCAN+U (U = 1 eV on V)", "starting_structure": "a calculated one from the Alexandria database"}, "values": {"conductivity_W_per_m_K": 1.2, "conductivity_by_axis_W_per_m_K": {"a": 1.1, "b": 1.0, "c": 1.6}, "principal_conductivities_W_per_m_K": [1.0, 1.0, 1.6], "isotopically_pure_conductivity_W_per_m_K": 1.2, "conductivity_in_100_nm_grains_W_per_m_K": 1.2, "conductivity_by_axis_within_one_100_nm_grain_W_per_m_K": {"a": 1.0, "b": 0.98, "c": 1.6}, "frequency_below_which_heat_is_carried_in_100_nm_grains_cm-1": {"50%": 93, "90%": 698}, "percent_of_heat_by_the_lowest_three_branches_in_100_nm_grains": 46, "lattice_thermal_diffusivity_mm2_per_s": 0.57, "isochoric_heat_capacity_MJ_per_m3_K": 2.14, "heat_carriers": {"median_free_path_nm": 2.2, "median_speed_km_per_s": 2.2, "median_lifetime_ps": 1.2, "percent_of_heat_capacity_that_carries_half_the_heat": 2.5}, "frequency_below_which_heat_is_carried_cm-1": {"50%": 63, "90%": 667}, "percent_of_heat_by_frequency_cm-1": {"0 to 100": 56, "100 to 200": 19, "200 to 300": 9, "300 to 400": 3, "400 to 500": 1, "500 to 600": 2, "600 to 700": 1, "700 to 800": 7, "over 800": 2}, "percent_of_heat_by_branch": {"1": 17, "2": 20, "3": 13, "4": 2, "5": 1, "6": 4, "7 to 51": 42}, "modes_that_carry_the_most_heat": [{"branch": 3, "at": "q = (1/5, 0, 0)", "equivalent_wavevectors": 2, "frequency_cm-1": 36, "speed_km_per_s": 4.8, "lifetime_ps": 7.3, "percent_of_heat": 3.0}, {"branch": 2, "at": "q = (0, 1/5, 0)", "equivalent_wavevectors": 2, "frequency_cm-1": 27, "speed_km_per_s": 3.2, "lifetime_ps": 12, "percent_of_heat": 2.6}, {"branch": 1, "at": "q = (1/5, 0, 0)", "equivalent_wavevectors": 2, "frequency_cm-1": 19, "speed_km_per_s": 2.6, "lifetime_ps": 20, "percent_of_heat": 2.5}, {"branch": 3, "at": "q = (0, 0, 1/9)", "equivalent_wavevectors": 2, "frequency_cm-1": 34, "speed_km_per_s": 4.3, "lifetime_ps": 7.4, "percent_of_heat": 2.3}, {"branch": 2, "at": "q = (1/5, 1/5, −1/9)", "equivalent_wavevectors": 4, "frequency_cm-1": 33, "speed_km_per_s": 2.7, "lifetime_ps": 8.7, "percent_of_heat": 2.0}, {"branch": 2, "at": "q = (1/5, 0, 0)", "equivalent_wavevectors": 2, "frequency_cm-1": 24, "speed_km_per_s": 2.9, "lifetime_ps": 13, "percent_of_heat": 1.9}, {"branch": 2, "at": "q = (0, 1/5, 1/9)", "equivalent_wavevectors": 4, "frequency_cm-1": 31, "speed_km_per_s": 3.0, "lifetime_ps": 6.3, "percent_of_heat": 1.8}, {"branch": 2, "at": "q = (0, 0, 1/9)", "equivalent_wavevectors": 2, "frequency_cm-1": 19, "speed_km_per_s": 2.9, "lifetime_ps": 11, "percent_of_heat": 1.5}], "heat_capacity_weighted_anharmonic_linewidth_percent_of_frequency": 4.7, "cubic_forces_at_classical_thermal_displacements_percent_of_harmonic": 16, "four_phonon_percent_of_heat_carrying_phonons_scattering": 33, "tunnelling_percent_of_conductivity": 37}, "ground_state": {"method": "r²SCAN+U", "program": "dft", "energy_above_hull_meV_per_atom": 50, "magnetic_order": "antiferromagnetic"}, "notes_on_the_results": {"notes": ["The direction of the lowest principal value lies 6° from the normal to b and c.", "The conductivity would be 39% higher without four-phonon scattering, and unchanged in the relaxation-time approximation.", "Our own correction for the longest sound waves, which phono3py's mesh samples poorly, gives 8% of the conductivity.", "The grains' walls are taken to scatter every phonon. The conductivity in grains includes 0.46 W/(m K) of tunnelling, which was calculated again with the walls' scattering added to the modes' widths. The values by axis within one grain include tunnelling.", "Tunnelling isn't calculated again for the mean values without four-phonon scattering and with one isotope of each element, but is held at 0.46 W/(m K).", "By the fitted force constants, the lowest optical mode at Γ is 64 cm⁻¹, with 57% of its kinetic energy on O (24% on O6 and 14% on O4) and 43% on V (30% on V3 and 12% on V2); and the lowest mode of the waves that double the cell, at the zone-boundary point q = (1, 0, 0), is 16 cm⁻¹, with 53% of its kinetic energy on O (15% on O4 and 11% on O3) and 47% on V (29% on V2 and 18% on V3). Under 40 cm⁻¹ the fit can be off by tens of cm⁻¹, and can hide a weak instability. A mode can be low because its atoms are heavy, so these shares needn't show which atom is held most loosely.", "At 300 K its phonons are strongly damped. Heat then also shifts their frequencies, which is left out, and can change the value by a third or more.", "In its harmonic spectrum, by frozen waves, a mode at Γ or on the zone's boundary is too soft, beside the calculation's noise, to be sure of its frequency or that it's real.", "The remaining notes are on the crystal's structure and ground state.", "Another structure of this formula, one from the Materials Project in space group P2_1/c, lies 21 meV per atom below the crystal."]}, "run_times": {"this_property": ["Drawing of randomly displaced supercells: 5 s on 4 vCPUs (Intel Xeon).", "r²SCAN+U single point, 74 runs (spin-polarised): from 36 s (102 atoms, 6 k-points) to 24 min (170 atoms, 2×2×2 k-mesh) on 16 vCPUs, summing to 4.2 h.", "PBEsol+U single point, 2 runs (34 atoms, 24 k-points, spin-polarised): 47 to 51 s each on 4 vCPUs (AMD EPYC).", "PBEsol+U single point (34 atoms, 90 k-points, spin-polarised): 34 s on 16 vCPUs (AMD EPYC).", "PBEsol+U search for the lowest filling of the orbitals (34 atoms, 6 k-points, spin-polarised, light settings): 2.2 min on 4 vCPUs (AMD EPYC).", "PBEsol+U relaxation (34 atoms, 24 k-points, spin-polarised, 9 steps): 38 s on 16 vCPUs (AMD EPYC).", "PBEsol+U single point with band energies, 3 runs (34 atoms, 90 k-points, spin-polarised): from 31 s (bands at 11 k-points) to 89 s (bands at 82 k-points) on 16 vCPUs (AMD EPYC), summing to 3.1 min.", "PBEsol+U DFPT permittivity and Born charges with their ground state (34 atoms, 54 k-points, further k-points of its own for the field's response, spin-polarised): 76 s on 16 vCPUs (AMD EPYC).", "phono3py and FourPhonon, phonon Boltzmann transport with three-phonon scattering and randomly sampled four-phonon processes, after a fit of force constants to given forces (17 atoms, 450 three-phonon q-points): 11 min on 16 vCPUs (Intel Xeon).", "Together these used 71 vCPU-hours."]}}